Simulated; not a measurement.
{"formula": "TcI2Cl2", "space_group": "Immm", "property": "magnetic ground state among collinear orders", "method": {"name": "r²SCAN+rVV10", "program": "dft", "known_error": "On insulators without a U in our tests, it told rightly whether a magnet has a net moment or is an antiferromagnet in 124 of 135, missed measured ordered moments by 0.4 μB on average, and gave an order to 9 of 22 that really have none. Its competing phases and elements may have used any of our builds. Put on one zero, their energies agreed within 0.13 meV per atom in nine of ten, but about one magnetic run in fifty ended in another state."}, "notes": ["The moments are spins alone, and a site's is that within a sphere whose radius is about 0.4 of its atom's shortest bond. That holds only a third to three quarters of a 4d or 5d ion's spin.", "The values with spin–orbit coupling rest on a further run, with no atom moved and the spins started along c. All the others leave it out.", "Without a U, the gap in r²SCAN+rVV10 of a compound with moments on an open d shell can be several times too narrow."], "caution": "Some of these results are doubtful; see the notes after them.", "structure": {"cell": {"a": 7.388, "b": 8.098, "c": 9.371}, "sites": [["Tc", "4e", 0.2144, 0, 0], ["I", "4i", 0, 0, 0.2311], ["I", "4j", 0.5, 0, 0.1923], ["Cl", "8n", 0.226, 0.2869, 0]], "relaxed_in": "r²SCAN+rVV10", "starting_structure": "a calculated one from the Alexandria database"}, "values": {"magnetic_order": "antiferromagnetic", "kind_of_order_is_decided_in_this_method": true, "net_moment_μB_per_formula_unit": 0.0, "site_moments_μB": {"Tc": [1.66, -1.66], "Cl": [0.1, -0.1]}, "with_spin_orbit": {"sizes_of_spin_moments_μB": {"Tc": 1.64}}, "without_it_on_the_same_k_points": {"sizes_of_spin_moments_μB": {"Tc": 1.66}}, "list_of_orders_from_another_structure_or_filling": [{"order": "spins opposed in all of the Tc–Tc pairs at 3.08 Å, all at 4.25 Å and half at 6.22 Å", "energy_meV_per_magnetic_atom": -111}, {"order": "the ground state's order (spins opposed in all of the Tc–Tc pairs at 3.08 Å, all at 4.25 Å and all at 6.22 Å)", "energy_meV_per_magnetic_atom": -111}, {"order": "spins opposed in all of the Tc–Tc pairs at 3.08 Å, none at 4.25 Å and half at 6.22 Å", "energy_meV_per_magnetic_atom": -106}, {"order": "spins opposed in all of the Tc–Tc pairs at 3.08 Å, all at 4.25 Å and none at 6.22 Å", "energy_meV_per_magnetic_atom": -106}, {"order": "parallel spins", "energy_meV_per_magnetic_atom": 0}]}, "ground_state": {"method": "r²SCAN+rVV10", "program": "dft", "energy_above_hull_meV_per_atom": 11}, "notes_on_the_results": {"notes": ["By their coarse meshes of k-points, the list's energies can be several meV off.", "The runs in the list of orders had another structure, spin state or filling of the orbitals than the ground state, so their energies don't measure the coupling of its spins.", "Spins are opposed in all of the Tc–Tc pairs at 3.17 Å and in all at 4.22 Å. The spins form alternating (101) layers, 2.5 to 3.3 Å apart.", "This is the lowest state found from 15 collinear starts. The list's distances and energies, per Tc, are from rougher runs with fewer k-points, on the structure to which parallel spins first relaxed. With the two compared states relaxed and with the full k-points, this state lies 71 meV per Tc below parallel spins. The list leaves out further states, from −16.4 up.", "Parallel spins gain 44 meV per Tc when they are relaxed from the opposed order's symmetrised structure, with the net moment held at 6 μB in the primitive cell, instead of the 4.0 that they had reached freely. That shifts atoms by up to 0.29 Å, and the gain includes any tilts or other moves that come with it. The comparison of the orders is with that state."]}}